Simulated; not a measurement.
{"series": "A molecule breaks one of a surface atom's bonds (the etchant: HF; the proton's relay: a group of the surface; the surface: amorphous Si₃N₄ with 4.3 NH₂ and 4.3 NH per nm²; the site: 2; the atom's end groups: (NH₂); the atom's bonds to the solid: 3; the kind of bond: one to the solid)", "what_changes": "the bond", "about": "These values are gathered from the members' own records, and the series may have further members that aren't given here. A pair of members is compared in the methods that have both. The methods disagree on it if two put it in opposite orders, each by more than any stated margin, and it's otherwise too close to tell if one is within that margin. Signs are counted likewise. A percentage is null where the mean size is within the margin. Agreement between methods doesn't show that they're right.", "quantities": [{"quantity": "the barrier from the lowest earlier minimum on the surface to the saddle, in eV", "methods_and_checks": ["Plane-wave PAW DFT on slabs in VASP 6.6.1, with no zero-point terms. A learned potential proposed the structures, r²SCAN+rVV10 converged them, and any other method is a single point on those. Where 17 saddles from the same search were set against experiments, mostly for small molecules on silicon and metals, r²SCAN+rVV10's energy from the gas was off by 0.38 eV on average (70% of their mean size), and too low in 16. Against seven measured activation energies of eliminations from silanes, halodisilanes and germanes in the gas, r²SCAN+rVV10 with zero-point terms was off by 0.18 eV on average (8%), and missed our mark on the changes between like reactions (0.28 eV off, or about 100% of their mean size). On those molecules ωB97M-V (7%) and CCSD(T) (5%) met our marks. The highest step of one atom's removal didn't predict the measured activation energies of eight whole etches of Si and SiO₂, and missed our mark. Three of those, all by halogens or their atoms, had a stage for which no path to a stable product was found, and the other five were off by 0.8 eV on average (about 80%). These checks, and any counts of repeated searches, are from calculations in our DFT code, another code. The quickest 26 of 28 steps that were searched afresh in both codes had the same sort of outcome, though in one a search found only a part of the path. Their r²SCAN+rVV10 barriers and other energies differed by a mean 0.018 eV (under 2%), and by at most 0.05 eV but for two reaction energies (0.13 and 0.28 eV), whose searches probably found different products. The other 2 weren't compared. RPBE has no dispersion term, so can put a state that dispersion binds, as it does a large adsorbed molecule, far too high. The methods' agreement is therefore also counted without it."], "members": [{"member": "to *N (a back bond)", "note": "Its own record lists a doubt. Its path starts with one bond already parted, for which no saddle was located. In its adsorbed complex a proton is shared or has passed to a base.", "r²SCAN+rVV10": 1.01, "HSE06-D3(BJ)": 1.02, "rev-vdW-DF2": 1.03, "RPBE": 1.06}, {"member": "to *NH (a back bond)", "note": "Its own record lists a doubt. Its path starts with one bond already parted, for which no saddle was located. The bond may stay as a dative one, so this is an addition across it. In its adsorbed state a proton is shared or has passed to a base.", "r²SCAN+rVV10": 1.55, "HSE06-D3(BJ)": 1.67, "rev-vdW-DF2": 1.47, "RPBE": 1.6}], "agreement": {"margin": 0.03, "all methods but RPBE": {"on_each_member's_sign": {"agree": 2, "disagree": 0}, "on_each_pair's_order": {"agree": 1, "disagree": 0}}, "all methods": {"on_each_member's_sign": {"agree": 2, "disagree": 0}, "on_each_pair's_order": {"agree": 1, "disagree": 0}}, "HSE06-D3(BJ) against r²SCAN+rVV10": {"on_each_member's_sign": {"agree": 2, "disagree": 0}, "on_each_pair's_order": {"agree": 1, "disagree": 0}, "mean_difference": 0.065, "mean_absolute_difference_as_percent_of_the_mean_size": 5.1, "mean_absolute_difference_in_changes_between_members_as_percent_of_their_mean_size": 20.4}, "rev-vdW-DF2 against r²SCAN+rVV10": {"on_each_member's_sign": {"agree": 2, "disagree": 0}, "on_each_pair's_order": {"agree": 1, "disagree": 0}, "mean_difference": -0.03, "mean_absolute_difference_as_percent_of_the_mean_size": 3.9, "mean_absolute_difference_in_changes_between_members_as_percent_of_their_mean_size": 18.5}, "RPBE against r²SCAN+rVV10": {"on_each_member's_sign": {"agree": 2, "disagree": 0}, "on_each_pair's_order": {"agree": 1, "disagree": 0}, "mean_difference": 0.05, "mean_absolute_difference_as_percent_of_the_mean_size": 3.9, "mean_absolute_difference_in_changes_between_members_as_percent_of_their_mean_size": 0.0}}}, {"quantity": "the largest rise on the whole way from the reactants to the products, any desorption included, in eV", "methods_and_checks": ["Plane-wave PAW DFT on slabs in VASP 6.6.1, with no zero-point terms. A learned potential proposed the structures, r²SCAN+rVV10 converged them, and any other method is a single point on those. Where 17 saddles from the same search were set against experiments, mostly for small molecules on silicon and metals, r²SCAN+rVV10's energy from the gas was off by 0.38 eV on average (70% of their mean size), and too low in 16. Against seven measured activation energies of eliminations from silanes, halodisilanes and germanes in the gas, r²SCAN+rVV10 with zero-point terms was off by 0.18 eV on average (8%), and missed our mark on the changes between like reactions (0.28 eV off, or about 100% of their mean size). On those molecules ωB97M-V (7%) and CCSD(T) (5%) met our marks. The highest step of one atom's removal didn't predict the measured activation energies of eight whole etches of Si and SiO₂, and missed our mark. Three of those, all by halogens or their atoms, had a stage for which no path to a stable product was found, and the other five were off by 0.8 eV on average (about 80%). These checks, and any counts of repeated searches, are from calculations in our DFT code, another code. The quickest 26 of 28 steps that were searched afresh in both codes had the same sort of outcome, though in one a search found only a part of the path. Their r²SCAN+rVV10 barriers and other energies differed by a mean 0.018 eV (under 2%), and by at most 0.05 eV but for two reaction energies (0.13 and 0.28 eV), whose searches probably found different products. The other 2 weren't compared. RPBE has no dispersion term, so can put a state that dispersion binds, as it does a large adsorbed molecule, far too high. The methods' agreement is therefore also counted without it."], "members": [{"member": "to *N (a back bond)", "note": "Its own record lists a doubt. Its path starts with one bond already parted, for which no saddle was located. In its adsorbed complex a proton is shared or has passed to a base.", "r²SCAN+rVV10": 1.01, "HSE06-D3(BJ)": 1.02, "rev-vdW-DF2": 1.03, "RPBE": 1.06}, {"member": "to *NH (a back bond)", "note": "Its own record lists a doubt. Its path starts with one bond already parted, for which no saddle was located. The bond may stay as a dative one, so this is an addition across it. In its adsorbed state a proton is shared or has passed to a base.", "r²SCAN+rVV10": 1.55, "HSE06-D3(BJ)": 1.67, "rev-vdW-DF2": 1.47, "RPBE": 1.6}], "agreement": {"margin": 0.03, "all methods but RPBE": {"on_each_member's_sign": {"agree": 2, "disagree": 0}, "on_each_pair's_order": {"agree": 1, "disagree": 0}}, "all methods": {"on_each_member's_sign": {"agree": 2, "disagree": 0}, "on_each_pair's_order": {"agree": 1, "disagree": 0}}, "HSE06-D3(BJ) against r²SCAN+rVV10": {"on_each_member's_sign": {"agree": 2, "disagree": 0}, "on_each_pair's_order": {"agree": 1, "disagree": 0}, "mean_difference": 0.065, "mean_absolute_difference_as_percent_of_the_mean_size": 5.1, "mean_absolute_difference_in_changes_between_members_as_percent_of_their_mean_size": 20.4}, "rev-vdW-DF2 against r²SCAN+rVV10": {"on_each_member's_sign": {"agree": 2, "disagree": 0}, "on_each_pair's_order": {"agree": 1, "disagree": 0}, "mean_difference": -0.03, "mean_absolute_difference_as_percent_of_the_mean_size": 3.9, "mean_absolute_difference_in_changes_between_members_as_percent_of_their_mean_size": 18.5}, "RPBE against r²SCAN+rVV10": {"on_each_member's_sign": {"agree": 2, "disagree": 0}, "on_each_pair's_order": {"agree": 1, "disagree": 0}, "mean_difference": 0.05, "mean_absolute_difference_as_percent_of_the_mean_size": 3.9, "mean_absolute_difference_in_changes_between_members_as_percent_of_their_mean_size": 0.0}}}, {"quantity": "the saddle's energy from the gas, in eV", "methods_and_checks": ["Plane-wave PAW DFT on slabs in VASP 6.6.1, with no zero-point terms. A learned potential proposed the structures, r²SCAN+rVV10 converged them, and any other method is a single point on those. Where 17 saddles from the same search were set against experiments, mostly for small molecules on silicon and metals, r²SCAN+rVV10's energy from the gas was off by 0.38 eV on average (70% of their mean size), and too low in 16. Against seven measured activation energies of eliminations from silanes, halodisilanes and germanes in the gas, r²SCAN+rVV10 with zero-point terms was off by 0.18 eV on average (8%), and missed our mark on the changes between like reactions (0.28 eV off, or about 100% of their mean size). On those molecules ωB97M-V (7%) and CCSD(T) (5%) met our marks. The highest step of one atom's removal didn't predict the measured activation energies of eight whole etches of Si and SiO₂, and missed our mark. Three of those, all by halogens or their atoms, had a stage for which no path to a stable product was found, and the other five were off by 0.8 eV on average (about 80%). These checks, and any counts of repeated searches, are from calculations in our DFT code, another code. The quickest 26 of 28 steps that were searched afresh in both codes had the same sort of outcome, though in one a search found only a part of the path. Their r²SCAN+rVV10 barriers and other energies differed by a mean 0.018 eV (under 2%), and by at most 0.05 eV but for two reaction energies (0.13 and 0.28 eV), whose searches probably found different products. The other 2 weren't compared. RPBE has no dispersion term, so can put a state that dispersion binds, as it does a large adsorbed molecule, far too high. The methods' agreement is therefore also counted without it."], "members": [{"member": "to *N (a back bond)", "note": "Its own record lists a doubt. Its path starts with one bond already parted, for which no saddle was located. In its adsorbed complex a proton is shared or has passed to a base.", "r²SCAN+rVV10": -0.02, "HSE06-D3(BJ)": 0.15, "rev-vdW-DF2": -0.05, "RPBE": 0.47}, {"member": "to *NH (a back bond)", "note": "Its own record lists a doubt. Its path starts with one bond already parted, for which no saddle was located. The bond may stay as a dative one, so this is an addition across it. In its adsorbed state a proton is shared or has passed to a base.", "r²SCAN+rVV10": 0.62, "HSE06-D3(BJ)": 0.81, "rev-vdW-DF2": 0.55, "RPBE": 1.06}], "agreement": {"margin": 0.03, "all methods but RPBE": {"on_each_member's_sign": {"agree": 1, "disagree": 1}, "on_each_pair's_order": {"agree": 1, "disagree": 0}}, "all methods": {"on_each_member's_sign": {"agree": 1, "disagree": 1}, "on_each_pair's_order": {"agree": 1, "disagree": 0}}, "HSE06-D3(BJ) against r²SCAN+rVV10": {"on_each_member's_sign": {"agree": 1, "disagree": 0, "too_close_to_tell": 1}, "on_each_pair's_order": {"agree": 1, "disagree": 0}, "mean_difference": 0.18, "mean_absolute_difference_as_percent_of_the_mean_size": 56.3, "mean_absolute_difference_in_changes_between_members_as_percent_of_their_mean_size": 3.1}, "rev-vdW-DF2 against r²SCAN+rVV10": {"on_each_member's_sign": {"agree": 1, "disagree": 0, "too_close_to_tell": 1}, "on_each_pair's_order": {"agree": 1, "disagree": 0}, "mean_difference": -0.05, "mean_absolute_difference_as_percent_of_the_mean_size": 15.6, "mean_absolute_difference_in_changes_between_members_as_percent_of_their_mean_size": 6.2}, "RPBE against r²SCAN+rVV10": {"on_each_member's_sign": {"agree": 1, "disagree": 0, "too_close_to_tell": 1}, "on_each_pair's_order": {"agree": 1, "disagree": 0}, "mean_difference": 0.465, "mean_absolute_difference_as_percent_of_the_mean_size": 145.3, "mean_absolute_difference_in_changes_between_members_as_percent_of_their_mean_size": 7.8}}}, {"quantity": "the adsorption energy, in eV", "methods_and_checks": ["Plane-wave PAW DFT on slabs in VASP 6.6.1, with no zero-point terms. A learned potential proposed the structures, r²SCAN+rVV10 converged them, and any other method is a single point on those. Where 17 saddles from the same search were set against experiments, mostly for small molecules on silicon and metals, r²SCAN+rVV10's energy from the gas was off by 0.38 eV on average (70% of their mean size), and too low in 16. Against seven measured activation energies of eliminations from silanes, halodisilanes and germanes in the gas, r²SCAN+rVV10 with zero-point terms was off by 0.18 eV on average (8%), and missed our mark on the changes between like reactions (0.28 eV off, or about 100% of their mean size). On those molecules ωB97M-V (7%) and CCSD(T) (5%) met our marks. The highest step of one atom's removal didn't predict the measured activation energies of eight whole etches of Si and SiO₂, and missed our mark. Three of those, all by halogens or their atoms, had a stage for which no path to a stable product was found, and the other five were off by 0.8 eV on average (about 80%). These checks, and any counts of repeated searches, are from calculations in our DFT code, another code. The quickest 26 of 28 steps that were searched afresh in both codes had the same sort of outcome, though in one a search found only a part of the path. Their r²SCAN+rVV10 barriers and other energies differed by a mean 0.018 eV (under 2%), and by at most 0.05 eV but for two reaction energies (0.13 and 0.28 eV), whose searches probably found different products. The other 2 weren't compared. RPBE has no dispersion term, so can put a state that dispersion binds, as it does a large adsorbed molecule, far too high. The methods' agreement is therefore also counted without it."], "members": [{"member": "to *N (a back bond)", "note": "Its own record lists a doubt. Its path starts with one bond already parted, for which no saddle was located. In its adsorbed complex a proton is shared or has passed to a base.", "r²SCAN+rVV10": -0.93, "HSE06-D3(BJ)": -0.86, "rev-vdW-DF2": -0.92, "RPBE": -0.54}, {"member": "to *NH (a back bond)", "note": "Its own record lists a doubt. Its path starts with one bond already parted, for which no saddle was located. The bond may stay as a dative one, so this is an addition across it. In its adsorbed state a proton is shared or has passed to a base.", "r²SCAN+rVV10": -0.93, "HSE06-D3(BJ)": -0.86, "rev-vdW-DF2": -0.92, "RPBE": -0.54}], "agreement": {"margin": 0.03, "all methods but RPBE": {"on_each_member's_sign": {"agree": 2, "disagree": 0}, "on_each_pair's_order": {"agree": 0, "disagree": 0, "too_close_to_tell": 1}}, "all methods": {"on_each_member's_sign": {"agree": 2, "disagree": 0}, "on_each_pair's_order": {"agree": 0, "disagree": 0, "too_close_to_tell": 1}}, "HSE06-D3(BJ) against r²SCAN+rVV10": {"on_each_member's_sign": {"agree": 2, "disagree": 0}, "on_each_pair's_order": {"agree": 0, "disagree": 0, "too_close_to_tell": 1}, "mean_difference": 0.07, "mean_absolute_difference_as_percent_of_the_mean_size": 7.5, "mean_absolute_difference_in_changes_between_members_as_percent_of_their_mean_size": null}, "rev-vdW-DF2 against r²SCAN+rVV10": {"on_each_member's_sign": {"agree": 2, "disagree": 0}, "on_each_pair's_order": {"agree": 0, "disagree": 0, "too_close_to_tell": 1}, "mean_difference": 0.01, "mean_absolute_difference_as_percent_of_the_mean_size": 1.1, "mean_absolute_difference_in_changes_between_members_as_percent_of_their_mean_size": null}, "RPBE against r²SCAN+rVV10": {"on_each_member's_sign": {"agree": 2, "disagree": 0}, "on_each_pair's_order": {"agree": 0, "disagree": 0, "too_close_to_tell": 1}, "mean_difference": 0.39, "mean_absolute_difference_as_percent_of_the_mean_size": 41.9, "mean_absolute_difference_in_changes_between_members_as_percent_of_their_mean_size": null}}}]}